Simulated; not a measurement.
{"formula": "Sr2AgAl4Si3", "space_group": "P-4m2", "property": "optical response and colour of a metal", "method": {"name": "r²SCAN", "program": "dft", "known_error": "In our tests on 21 metals, its reflectance near 633 nm missed the measured one by 4 percentage points in the median, but by 19 to 28 in copper, TiN and AuAl₂, and in an earlier test by 38 in VN."}, "notes": ["The spectrum is that of independent particles, without local fields or spin–orbit coupling. The free electrons' damping isn't calculated, but taken as 0.1 eV. The transitions between bands are smeared by 0.1 eV, and their lifetimes, which would smooth peaks and dips, are left out.", "A reflectance is a flat surface's at normal incidence, and the colour is that of its mirror reflection in daylight. They and ε are means over polarisations. The film is free-standing and has that mean ε, and the sunlight is AM1.5G. The sphere is far smaller than the wavelength, and a value for a range is a mean over photon energy. The dip is the lowest clear local minimum from 390 to 750 nm, and its place is only rough.", "The lowest plasmon is taken as the first energy at which ε₁ rises through zero with an ε₂ under 2, or under 5 if that zero is sharp. The strongest peak of energy loss can lie far higher. Over 8 eV ε₁ often grazes zero, so the plasmon can be many eV wide, and another zero could have counted. Its energy hasn't been tested against measurement."], "structure": {"cell": {"a": 4.491, "c": 10.304}, "sites": [["Sr", "2g", 0, 0.5, 0.2448], ["Ag", "1a", 0, 0, 0], ["Al", "1c", 0.5, 0.5, 0.5], ["Al", "1d", 0, 0, 0.5], ["Al", "2g", 0, 0.5, 0.873], ["Si", "1b", 0.5, 0.5, 0], ["Si", "2g", 0, 0.5, 0.6247]], "relaxed_in": "r²SCAN", "starting_structure": "a calculated one from the Alexandria database"}, "values": {"unscreened_plasma_energy_of_free_electrons_eV": 4.26, "least_unscreened_plasma_energy_over_polarisations_eV": 1.33, "polarisation_of_plasmon_and_onset": "across c", "lowest_plasmon_eV": 13.48, "interband_onset_eV": null, "reflectance_percent": {"450 nm": 56, "550 nm": 54, "633 nm": 55, "650 nm": 56}, "permittivity_at_633_nm": {"ε1": 1.0, "ε2": 20}, "dip_in_reflectance": {"wavelength_nm": 600, "reflectance_percent": 53}, "interband_ε2": {"0.5 eV": 64, "0.75 eV": 30, "1 eV": 19, "1.25 eV": 18, "1.5 eV": 24, "2 eV": 19, "3 eV": 17, "5 eV": 6.1}, "colour_CIELAB": {"L*": 79, "a*": 0, "b*": -2, "C*": 2}, "sunlight_absorbed_by_an_opaque_piece_percent": 40, "daylight_through_a_10_nm_film_percent": 21, "width_of_hyperbolic_range_eV": 0.63, "absorption_of_a_small_sphere_in_water_um2_per_um3": {"400 to 700 nm": 13, "700 to 1350 nm": 4.8}, "mean_interband_ε2_from_800_to_2500_nm": 27}, "ground_state": {"method": "r²SCAN", "program": "dft", "energy_above_hull_meV_per_atom": 101, "magnetic_order": "none"}, "notes_on_the_results": {"notes": ["The free electrons' plasma energy is 4.26 eV (5.1 across c and 1.3 along c). The plasmon is given for light polarised across c, where the crystal conducts best. With the transitions between bands, the lowest plasmon lies at 13.48 eV, where that polarisation's ε₁ rises through zero and ε₂, with the free electrons' part, is 0.25.", "Up to 8 eV, the mean ε₂ of the transitions between bands has a local peak of 24 at 1.6 eV. For light polarised across c, the ε₂ of the transitions between bands is already over 1 at 0.3 eV, the lowest energy that is looked at, so no onset is given. A clear window, in which it stays under 1 just above the plasmon, is looked for only where the plasmon lies under 5 eV.", "At 633 nm, by axis, ε is −3.4 + 17i across c and 9.9 + 25i along c. Depending on the polarisation, it reflects 55% across c and 53% along c, a contrast of 2 points.", "The absorption of a small sphere of it in water has no strong, clear peak between 0.5 and 5 eV, but rises to 78 μm² per μm³ by 5 eV. The sphere's plasmon needs ε₁ near −3.5 and a small ε₂.", "From 0.44 eV to 1.07 eV the crystal is hyperbolic: ε₁ is negative for one polarisation and positive for another, and in both larger in size than ε₂. The loss matters least at 0.70 eV, where ε is −72 + 51i across c and 26 + 18i along c. Its lower end is set by the negative ε₁, and just beyond it ε is −138 + 139i across c. Its upper end is set by the negative ε₁, and just beyond it ε is −21 + 21i across c."]}, "run_times": {"this_property": ["r²SCAN single point with independent-particle optics (10 atoms, 294 k-points, 147-point k-mesh for the optics, 103 bands, k·p interpolation between the k-points): 64 s on 4 vCPUs (AMD EPYC)."]}}